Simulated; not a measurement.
{"formula": "KPb2IO6", "space_group": "P2_1/c", "property": "refractive index and optical absorption", "method": {"name": "r²SCAN by independent particles, moved to HSE06's gap, without excitons, local fields, phonons or spin–orbit coupling", "program": "dft", "known_error": "In our tests on 54 crystals with direct gaps over 1.2 eV, it missed the refractive index measured below the gap by 3% on average, while Abbe numbers were about a quarter too high, and absorption near the edge was often only half the measured."}, "notes": ["If p, d or f levels of Pb and I form a band edge, spin–orbit coupling mixes them, which can brighten a weak or forbidden transition, though not one that parity forbids.", "In our tests on five halides of Tl or Pb, HSE06's gap with the coupling was 0.4 to 1.0 eV narrower than the measured one.", "Coordinates of k are in the reciprocal axes of the conventional cell.", "The remaining notes are on the crystal's structure and ground state.", "The gap in r²SCAN is typically 20 to 30% too narrow, by our tests.", "With spin–orbit coupling a gap in r²SCAN is usually too narrow, so it needn't be nearer the real one than the gap without."], "caution": "Some of these results are doubtful; see the notes after them.", "structure": {"cell": {"a": 5.617, "b": 6.734, "c": 10.213, "beta": 122.97}, "sites": [["K", "2a", 0, 0, 0], ["Pb", "4e", 0.2172, 0.0578, 0.7274], ["I", "2d", 0.5, 0, 0.5], ["O", "4e", 0.2093, 0.1483, 0.4986], ["O", "4e", 0.2453, 0.7146, 0.9135], ["O", "4e", 0.3732, 0.0908, 0.2969]], "relaxed_in": "r²SCAN", "starting_structure": "a calculated one from the Alexandria database"}, "values": {"refractive_index_at_long_wavelengths": 2.03, "electronic_permittivity": 4.11, "refractive_index_at_589_nm": 2.08, "refractive_index_at_589_nm_by_polarisation": {"along b": 2.07, "nearly perpendicular to the ab plane": 2.07, "at 9° from a": 2.11}, "birefringence_at_long_wavelengths": 0.043, "birefringence_at_589_nm": 0.045, "abbe_number": 25, "onset_of_direct_absorption_at_1_per_μm_eV": 4.42, "onset_above_band_gap_eV": 0.16, "onset_of_direct_absorption_at_10_per_μm_eV": 4.46, "direct_absorption_at_589_nm_per_μm": 0, "efficiency_of_an_ideal_solar_cell_0.5_μm_thick_by_direct_absorption_percent": 0.0}, "ground_state": {"method": "r²SCAN", "program": "dft", "energy_above_hull_meV_per_atom": 0, "magnetic_order": "none"}, "notes_on_the_results": {"notes": ["Every transition is moved up by 0.86 eV, which makes the least direct gap 4.42 eV, as in HSE06. The band gap in HSE06 is 4.26 eV, and without phonons nothing is absorbed between the two.", "The transition across r²SCAN's least direct gap, at a point near k = (0.43, 0.43, −0.37), is weak: its Kane energy 2|p|²/m is 0.87 eV, as a mean over polarisations. That is summed over the 2 transitions within about 0.03 eV of the lowest. The first transition at that point whose mean Kane energy is 1 eV or more lies 0.06 eV higher. But absorption is strong just above that gap, so the transition across the least direct gap doesn't describe the edge.", "Up to 11 eV, the mean ε₂, smoothed by 0.1 eV, has peaks of 3.2 at 4.7 eV, 5.7 at 7.1 eV and 3.8 at 10.2 eV.", "Spin–orbit coupling, which is left out, narrows the least direct gap by 0.15 eV, and may move the onsets by as much.", "The onsets share the error of HSE06's gap. In our tests on crystals other than halides to which it gave 4 to 6 eV, HSE06 missed 14 measured band gaps by 0.4 eV on average, nearly always too narrow, and 28 edges of absorption by as much, either way."]}, "run_times": {"this_property": ["HSE06 single point with band energies (20 atoms, 24 k-points, bands at 7 k-points): 33 s on 16 vCPUs (AMD EPYC).", "r²SCAN single point with independent-particle optics (20 atoms, 60 k-points, 157 bands, k·p interpolation between the k-points): 66 s on 4 vCPUs (Intel Xeon).", "r²SCAN single point with independent-particle optics (20 atoms, 60 k-points, 1 k-point for the optics, 37 empty bands): 27 s on 4 vCPUs (Intel Xeon).", "Together these used 15 vCPU-minutes."]}}